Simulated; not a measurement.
{"formula": "Sc6CBi2", "space_group": "Fm-3m", "property": "Bader charges", "method": {"name": "r²SCAN, with Bader's analysis of the density", "program": "our DFT code", "known_error": "In our tests on over 100 crystals, our DFT code's and VASP's mean charges of an element differed by 0.01 e in the median, and by about 0.3 e at most, in perchlorates, where our DFT code's match a calculation with all the electrons."}, "notes": ["A Bader charge is not an oxidation state: in a salt it's usually smaller, and in an alloy it also counts how the atoms share the space.", "Our own script averages the atoms' charges, and gives any maximum of the density on a bond between two like atoms of a non-metal or metalloid to those atoms.", "Electrons between the atoms, as in an electride, count as an atom's unless the density has a maximum there.", "The values leave out spin–orbit coupling.", "The remaining notes are on the crystal's structure and ground state.", "r²SCAN can give a metal moments that are too large, or that the real one lacks, and can choose the wrong order."], "values": {"mean_charges_e": {"Sc": 1.1, "C": -2.41, "Bi": -2.1}, "mean_basin_volumes_Å3": {"Sc": 15.0, "C": 18.2, "Bi": 41.5}}, "structure": {"cell": {"a": 9.143}, "sites": [["Sc", "24e", 0.2488, 0, 0], ["C", "4a", 0, 0, 0], ["Bi", "8c", 0.25, 0.25, 0.25]], "relaxed_in": "r²SCAN", "starting_structure": "a calculated one from the Alexandria database"}, "ground_state": {"method": "r²SCAN", "program": "our DFT code", "energy_above_hull_meV_per_atom": 68, "magnetic_order": "ferromagnetic"}, "run_times": {"this_property": ["Our DFT code, r²SCAN single point with Bader charges (9 atoms, 8×8×8 k-mesh, spin-polarised): 42 s on 4 vCPUs (AMD EPYC)."]}}